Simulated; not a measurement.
{"formula": "Sr3Pt2Al9", "space_group": "Immm", "property": "electric field gradients and quadrupole couplings", "method": {"name": "r²SCAN", "program": "dft", "known_error": "These runs use's own PAW data, which differ from the ground state's."}, "notes": ["The gradients are for atoms at rest. Vzz is the tensor's principal value of largest size. A coupling is the size of eQVzz/h, for the isotope's tabulated quadrupole moment Q (Stone, IAEA, INDC(NDS)-0833, 2021). A site's number counts its element's sites in the structure's order.", "Spin–orbit coupling is left out, which can move the gradients at and beside Pt. In our tests it moved some heavy elements' by next to nothing, and Bi's in Bi₂Se₃ by over half.", "We haven't compared a gradient at Pt with measurement, so the known error doesn't cover it."], "caution": "Some of these results are doubtful; see the notes after them.", "values": {"sites": {"Sr1": {"Vzz_1e21_V_per_m2": -3.59, "asymmetry": 0.14, "isotope": "87Sr", "quadrupole_coupling_size_MHz": 26.5, "highest_NQR_line_MHz": 4.41}, "Sr2": {"Vzz_1e21_V_per_m2": 1.3, "asymmetry": 0.17, "isotope": "87Sr", "quadrupole_coupling_size_MHz": 9.56, "highest_NQR_line_MHz": 1.59}, "Pt": {"Vzz_1e21_V_per_m2": 15.2, "asymmetry": 0.28, "Vzz_axis": "along b"}, "Al1": {"Vzz_1e21_V_per_m2": -2.94, "asymmetry": 0.92, "isotope": "27Al", "quadrupole_coupling_size_MHz": 10.4, "highest_NQR_line_MHz": 2.8}, "Al2": {"Vzz_1e21_V_per_m2": -1.35, "asymmetry": 0.54, "isotope": "27Al", "quadrupole_coupling_size_MHz": 4.77, "highest_NQR_line_MHz": 1.36}, "Al3": {"Vzz_1e21_V_per_m2": -3.04, "asymmetry": 0.58, "isotope": "27Al", "quadrupole_coupling_size_MHz": 10.8, "highest_NQR_line_MHz": 3.06}}}, "structure": {"cell": {"a": 4.402, "b": 10.526, "c": 12.777}, "sites": [["Sr", "2a", 0, 0, 0], ["Sr", "4i", 0, 0, 0.3141], ["Pt", "4h", 0, 0.2323, 0.5], ["Al", "2d", 0.5, 0, 0.5], ["Al", "8l", 0, 0.2845, 0.1129], ["Al", "8l", 0, 0.349, 0.3266]], "relaxed_in": "r²SCAN", "starting_structure": "a calculated one from the Alexandria database"}, "ground_state": {"method": "r²SCAN", "program": "dft", "energy_above_hull_meV_per_atom": 122, "magnetic_order": "none"}, "notes_on_the_results": {"notes": ["By Löwdin's projections in the DFT code, Pt's d orbitals hold 9.04 electrons, and dxy + dx²−y² − (dxz + dyz)/2 − dz² is −0.14, with z along the axis of Vzz. These counts move charge from anions to cations, so they compare only between sites with like neighbours, and to about 0.03 electron. A positive imbalance makes Vzz more positive, but uneven p orbitals, which aren't counted, often outweigh it.", "The gradient at Pt is what is left of large parts that cancel.", "At Sr1, Sr2, Al1, Al2 and Al3, a coarser mesh of k-points may change the gradient by up to a quarter, or by 0.04 × 10²¹ V/m² where it is small.", "Where the asymmetry is near 1, Vzz's sign and axis say little."]}, "run_times": {"this_property": ["r²SCAN single point with electric field gradients (14 atoms, 648 k-points): 46 s on 4 vCPUs (Intel Xeon).", "r²SCAN single point with electric field gradients on a coarser k-mesh as a check (14 atoms, 288 k-points): 50 s on 4 vCPUs (Intel Xeon).", "r²SCAN single point (14 atoms, 288 k-points): 11 s on 16 vCPUs (AMD EPYC).", "Together these used 9.3 vCPU-minutes."]}}